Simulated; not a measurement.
{"formula": "YPd3", "space_group": "Pm-3m", "property": "relaxed structure and ground state", "method": {"name": "optB86b-vdW", "program": "VASP 6.6.1", "in_general": "The crystal is relaxed with density functional theory in VASP, a plane-wave PAW code, using optB86b-vdW, a nonlocal van der Waals functional, with spin. DFT starts from a learned potential's guess (PET-MAD or PET-OMat) where that lies near the starting structure, and from the starting structure too where the guess goes far. A few collinear magnetic orders are tried wherever a moment survives, and the relaxation keeps the starting symmetry unless such an order lowers it. All this is at 0 K, for perfectly ordered crystals, without zero-point energy, spin–orbit coupling or a Hubbard U. VASP gives the energies, forces and stresses, and our own optimiser moves the atoms and the cell, with the stress corrected for the finite cutoff."}, "values": {"volume_Å3_per_atom": 17.09, "density_g_per_cm3": 9.91, "formation_energy_eV_per_atom": -0.892, "band_gap_eV": 0.0, "magnetic_order": "none"}, "structure": {"cell": {"a": 4.089}, "sites": [["Y", "1a", 0, 0, 0], ["Pd", "3c", 0, 0.5, 0.5]], "relaxed_in": "optB86b-vdW", "starting_structure": "a measured one from the Crystallography Open Database", "before_relaxation": {"space_group": "Pm-3m", "cell": {"a": 4.068}, "sites": [["Y", "1a", 0, 0, 0], ["Pd", "3c", 0, 0.5, 0.5]]}}, "measured": ["Measured at an unlisted temperature: a = 4.068 Å (Loebich and Raub, Journal of the Less-Common Metals 30, 47, 1973; COD 1522384). The relaxed volume is 1.6% larger."], "notes_on_the_results": {"notes": ["Relaxed YPd₃: space group Pm-3m, 4 atoms in the primitive cell, 17.09 Å³ per atom, 9.91 g/cm³", "Neighbours: Y has 12 Pd at 2.89 Å [cuboctahedron]. Pd has 4 Y at 2.89 Å and 8 Pd at 2.89 Å [cuboctahedron].", "Formation energy: −0.892 eV per atom, from hcp Y (space group P6_3/mmc) and fcc Pd (space group Fm-3m, ferromagnetic in optB86b-vdW, unlike the real metal).", "Magnetism: no moments. No lower state came from starting with parallel spins.", "Band gap (optB86b-vdW): none, so it is a metal. The density of states at the Fermi level, averaged over about 0.1 eV, is 0.44 per eV per atom."]}, "run_times": {"this_calculation": ["VASP, optB86b-vdW single point, 3 runs (4 atoms, light settings): from 33 s (500 k-points, spin-polarised) to 1.7 min (5×5×5 k-mesh, spin-polarised) on 16 vCPUs, summing to 3.2 min.", "The learned potential PET-OMat, finite-difference Hessian to precondition DFT's relaxation, 2 runs (4 atoms): 6 to 7 s each on 4 vCPUs (AMD EPYC).", "VASP, optB86b-vdW relaxation, 2 runs (4 atoms): 1.9 min (1,458 k-points, 3 steps) and 4.1 min (7×7×7 k-mesh, 2 steps) on 16 vCPUs.", "VASP, optB86b-vdW single point with band energies (4 atoms, 686 k-points, bands at 78 k-points): 4.2 min on 16 vCPUs (Intel Xeon).", "Together these used 3.6 vCPU-hours."]}}